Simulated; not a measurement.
{"formula": "SrZr(PO4)2", "space_group": "P-1", "property": "surface energy and band edges", "of": {"face": "(0 1 1)", "termination": "O, with 2 O at 0.35 Å beneath it as cut"}, "method": {"name": "r²SCAN on a slab, with HSE06 for the band edges that are marked so", "program": "dft", "known_error": "In our tests on ten faces, ionisation energies were on average 0.4 eV off in HSE06 and 0.8 in r²SCAN, and up to 1.1 and 1.7 too low (MgO), and seven faces' affinities 0.3 and 0.4 eV off on average, and up to 0.9 and 1.2; the surface energy is untested."}, "notes": ["The band edges are the crystal's own, and leave out the face's states in the gap.", "The cut breaks 13.8 Sr–O (2.62 to 3.05 Å) and 3.4 Zr–O (2.18 Å) bonds per nm², for the two new faces together.", "The slab is bare and stoichiometric. A learned potential (PET-OMat) chose its cut and starting positions, from which r²SCAN relaxed it, with its middle held. A reconstruction may have been missed.", "The remaining notes are on the crystal's structure and ground state.", "The gap in r²SCAN is typically 20 to 30% too narrow, by our tests."], "caution": "Some of these results are doubtful; see the notes after them.", "structure": {"cell": {"a": 5.143, "b": 7.753, "c": 7.911, "alpha": 92.6, "beta": 95.97, "gamma": 90.35}, "sites": [["Sr", "2i", 0.1988, 0.0241, 0.2705], ["Zr", "2i", 0.1614, 0.5268, 0.2224], ["P", "2i", 0.2847, 0.2492, 0.872], ["P", "2i", 0.2995, 0.7098, 0.6251], ["O", "2i", 0.0617, 0.6858, 0.7281], ["O", "2i", 0.0878, 0.2574, 0.7091], ["O", "2i", 0.192, 0.4175, 0.9663], ["O", "2i", 0.2387, 0.0872, 0.961], ["O", "2i", 0.2697, 0.5803, 0.4732], ["O", "2i", 0.3105, 0.8971, 0.5778], ["O", "2i", 0.4301, 0.7266, 0.1679], ["O", "2i", 0.4518, 0.3335, 0.2594]], "relaxed_in": "r²SCAN", "starting_structure": "a calculated one from the Materials Project", "slab": {"atoms": 72, "thickness_A": 16.2, "surface_cell": {"a": 5.14, "b": 11.33, "gamma": 86.1}}}, "values": {"surface_energy_J_per_m2": 0.69, "ionisation_energy_eV": 7.89, "electron_affinity_eV": 3.03, "ionisation_energy_hse06_eV": 8.76, "electron_affinity_hse06_eV": 2.66, "gap_at_face_eV": 3.96, "filled_surface_states_above_valence_top_eV": 0.91, "tensile_surface_stress_averaged_over_directions_N_per_m": 0.7, "outer_atoms_move_out_from_slab_middle_A": {"O": -0.07}}, "ground_state": {"method": "r²SCAN", "program": "dft", "energy_above_hull_meV_per_atom": 5, "magnetic_order": "none"}, "notes_on_the_results": {"notes": ["Relaxing moves O atoms by up to 1.1 Å, so the values are of a face that has rearranged, and may no longer end as it was cut.", "Another cut of this face gives 0.65 J/m²."]}, "run_times": {"this_property": ["The learned potential PET-OMat, first guess at the structure, which DFT may not use (24 atoms): 12 s on 4 vCPUs (Intel Xeon).", "The learned potential PET-OMat, screening and relaxations of candidate slabs, 3 runs (at most 128 atoms): from 2.4 min (1 face) to 23 min (18 faces) on 16 vCPUs (AMD EPYC), summing to 29 min.", "r²SCAN relaxation in a fixed cell, 8 runs (cell with vacuum): from 30 s (48 atoms, 12 k-points, 6 steps) to 73 s (72 atoms, 12 k-points, 8 steps) on 16 vCPUs (AMD EPYC), summing to 6.4 min.", "r²SCAN single point, 15 runs: from 8 s (24 atoms, 48 k-points) to 39 s (72 atoms, 12 k-points, cell with vacuum) on 16 vCPUs (AMD EPYC), summing to 4.8 min.", "r²SCAN single point with band energies, 4 runs (72 atoms, cell with vacuum): from 58 s to 79 s (both of those: 8 k-points, bands at 22 k-points) on 16 vCPUs (AMD EPYC), summing to 4.4 min.", "r²SCAN single point with band energies, 2 runs (24 atoms, bands at 1 k-point): 10 s (16 k-points) and 12 s (24 k-points) on 4 vCPUs (AMD EPYC).", "HSE06 single point with band energies (24 atoms, 16 k-points, bands at 2 k-points): 23 s on 16 vCPUs (Intel Xeon).", "HSE06 single point, 4 runs (48 atoms, 6 k-points, cell with vacuum): 12 to 15 min each on 16 vCPUs (AMD EPYC), summing to 53 min.", "Together these used 26 vCPU-hours.", "These runs were for 4 cuts of its faces together."]}}